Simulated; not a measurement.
{"material": "amorphous SiO₂/largely crystalline HfO₂ with an oxide layer of 75% Rb and 25% Ga", "family": "dipole layers between amorphous silica and largely crystalline hafnia", "design": {"dopant": "Ga", "codopant": "Rb", "share": 75}, "added_cations_1e14_per_cm2": {"Ga": 1.81, "Rb": 5.44}, "method": "Learned potentials made this structure. NEP89 quenched the two films, and PET-MAD relaxed them, and then, with every mass set to 25 u, melted the middle of the stack at 5000 K, held it at 3200 K for 4.5 ps, cooled it to 1400 K in 9 ps and then to 100 K, and relaxed it. r²SCAN at 500 eV (PAW, Γ point, dipole correction) then relaxed it for up to 12 steps, towards 0.12 eV/Å. Atoms tagged 0 stayed where the potentials put them, and those tagged 2 moved as one body. The undoped stacks' and crystalline oxides' values were calculated beforehand in the DFT code, with the same PAW files. A threshold shift is the vacuum step of a blank, which is the same stack with a layer of HfO₂, less this stack's.", "check_against_measurements": "This method missed its check: for six elements, differences between mean shifts were 0.32 V off, where 0.25 was allowed and predicting no change gives 0.44. That supports a large change's direction, and not its size. The other quantities are unchecked. No measured shift was compared for Ga. No measured shift was compared for Rb.", "limits": "There is no silicon channel, gate metal or fixed charge, and the layer was put at the interface by hand. The potentials have no explicit long-range electrostatics. PET-MAD's energies favour large dipoles more than r²SCAN's do, so it probably exaggerates differences between layers. The slab's free faces can set its gap. The melt's height is fixed by an assumed volume for each oxide, which the added thickness mostly repeats.", "note": "This is one small glass. Its step scatters from glass to glass by 0.6 to 1.2 V, depending on the layer, so only the mean of many is a prediction. A state's shares are as the DFT code divides it among the atoms, and another division would give other shares.", "zero_of_the_shifts": "The blank only adds HfO₂ to HfO₂, which should shift nothing, yet its vacuum step lies 0.26 ± 0.05 V from that of the stack with no layer, for an unknown cause. So the zero of these shifts is unsure by about that much, and those from the blank were mostly more negative than the measured ones.", "threshold_shift_of_all_cells_V": {"mean": -1.394, "standard_error": 0.114, "cells": 125, "mean_from_the_stack_with_no_layer": -1.127}, "r2SCAN": {"vacuum_step_hafnia_less_silica_eV": -1.109, "slab_gap_eV": 3.704, "highest_filled_state_shares": {"Si": 0.04, "O": 0.93, "Hf": 0.0, "Rb": 0.02, "Ga": 0.01}, "lowest_empty_state_shares": {"Si": 0.0, "O": 0.4, "Hf": 0.6, "Rb": 0.0, "Ga": 0.0}, "threshold_shift_V": -0.132, "largest_force_left_eV_per_angstrom": 0.111, "dopants": {"Ga": {"effective_coordination_number": 3.95, "oxygen_bond_angstrom": 1.826, "share_of_its_oxygens_on_Si": 0.57, "share_of_its_oxygens_on_Hf": 0.43}, "Rb": {"effective_coordination_number": 5.43, "oxygen_bond_angstrom": 2.967, "share_of_its_oxygens_on_Si": 0.83, "share_of_its_oxygens_on_Hf": 0.24}}, "Si_O_Si_bridges": 43, "oxygens_on_one_Si": 10, "O_O_bonds": 0}, "structure_from_the_learned_potentials": {"cell_angstrom": [10.5, 10.5, 29.0], "elements": "Si Si O O O O Si Si O Si Si Si O O Si O O O O O Si Si Si O Si Si O O Si Si O Si O O O O O Si Si O O O O O O O O O O O Si O Si O O O Si O O O Si O O O O O O O O Si Si O O O O O Hf Hf Hf O O O Hf O O O O O Hf O Hf O Hf O O O O Hf O O Hf O Hf Hf Hf O O Hf Hf O Hf O O O O O Hf O O O O O Hf Hf Hf O Hf O Hf O O O O O O Hf O O O O O Hf O Hf Rb O Ga Ga O Rb Rb Rb O O O Rb Rb O", "tags": "11101110100010000010101010011111000100001110011001001010010111100110010111211111121212222121212112221222111211222212111221212112221111222222112111111111111111", "positions_angstrom": [[0.406, 9.014, 13.453], [8.218, 1.042, 9.189], [1.983, 5.786, 9.566], [2.651, 1.291, 7.17], [1.108, 7.606, 13.19], [9.354, 8.542, 17.034], [4.974, 7.653, 11.23], [8.625, 1.405, 6.06], [10.104, 0.36, 15.827], [2.862, 2.906, 7.1], [1.826, 6.92, 8.453], [10.411, 3.842, 6.011], [9.548, 8.803, 14.404], [6.499, 3.457, 7.334], [7.624, 4.631, 7.378], [4.256, 3.054, 6.179], [7.015, 5.874, 6.554], [8.949, 10.359, 5.638], [5.901, 8.819, 11.721], [7.37, 8.236, 5.512], [0.29, 0.373, 11.076], [3.783, 0.12, 7.208], [2.657, 4.365, 9.913], [3.461, 9.398, 6.176], [9.089, 9.579, 15.797], [7.291, 8.768, 8.718], [8.755, 1.414, 7.704], [9.542, 3.61, 10.696], [0.324, 3.332, 11.621], [7.135, 6.049, 10.0], [0.37, 1.721, 11.99], [4.096, 5.068, 12.61], [2.096, 7.242, 5.307], [6.136, 8.044, 7.828], [7.091, 1.838, 5.574], [2.822, 5.212, 13.611], [9.135, 4.276, 6.924], [0.604, 6.722, 5.794], [6.324, 7.329, 6.365], [3.176, 3.6, 8.559], [1.393, 10.156, 14.13], [10.352, 9.66, 12.065], [7.475, 2.254, 10.007], [7.843, 4.937, 8.942], [9.776, 2.42, 5.429], [7.772, 7.583, 9.812], [1.529, 8.388, 9.069], [1.421, 3.504, 6.594], [3.222, 7.095, 7.63], [7.38, 4.984, 11.242], [3.409, 7.758, 6.152], [8.639, 8.682, 7.759], [8.006, 3.397, 11.189], [4.869, 7.239, 5.643], [3.545, 8.343, 10.699], [10.0, 7.893, 5.53], [8.78, 8.806, 6.111], [1.785, 0.011, 10.463], [7.026, 10.352, 8.966], [5.568, 6.532, 10.122], [1.265, 0.216, 15.715], [7.792, 2.74, 12.596], [1.576, 3.406, 10.598], [5.224, 0.85, 6.983], [3.758, 9.966, 8.668], [1.893, 1.644, 16.155], [3.786, 4.537, 11.046], [0.204, 5.249, 5.174], [0.657, 6.54, 7.412], [2.682, 9.316, 9.747], [5.748, 2.313, 6.462], [9.534, 0.507, 10.023], [0.928, 0.487, 18.36], [6.196, 2.269, 20.196], [7.959, 2.243, 23.821], [0.921, 3.976, 18.158], [7.438, 5.549, 18.279], [4.797, 3.985, 19.662], [4.93, 7.49, 19.634], [0.573, 5.909, 15.426], [7.526, 9.86, 16.014], [2.709, 5.748, 23.814], [10.148, 7.49, 19.758], [10.4, 2.246, 23.764], [0.994, 9.12, 20.097], [7.961, 5.742, 23.816], [2.702, 9.247, 23.818], [10.354, 7.498, 21.807], [9.105, 7.495, 23.393], [8.959, 5.859, 19.595], [6.518, 9.243, 22.293], [3.681, 2.256, 19.846], [9.106, 0.492, 23.396], [1.0, 5.706, 20.182], [7.631, 3.989, 22.004], [8.376, 6.021, 16.613], [0.696, 7.066, 18.05], [3.852, 0.494, 23.394], [5.104, 0.493, 21.809], [7.634, 0.49, 22.007], [2.183, 2.186, 18.371], [5.105, 7.492, 21.807], [3.852, 7.496, 23.39], [3.855, 3.995, 23.395], [10.025, 0.451, 19.715], [6.26, 9.284, 20.052], [3.351, 7.433, 18.117], [1.269, 5.748, 22.287], [7.418, 9.415, 18.174], [6.227, 5.707, 20.092], [6.519, 5.742, 22.292], [7.632, 7.494, 22.005], [5.104, 3.993, 21.81], [10.356, 0.494, 21.808], [3.764, 9.195, 19.906], [10.401, 5.747, 23.761], [2.258, 5.666, 18.54], [8.658, 0.623, 18.202], [0.976, 2.291, 20.115], [2.382, 7.498, 21.999], [2.384, 0.497, 22.002], [8.916, 9.079, 19.637], [6.518, 2.24, 22.294], [7.489, 2.216, 18.668], [1.266, 9.247, 22.288], [8.94, 2.222, 20.109], [4.809, 0.47, 19.689], [10.396, 9.247, 23.763], [1.269, 2.246, 22.29], [2.707, 2.247, 23.819], [8.673, 3.78, 18.153], [6.161, 0.589, 18.166], [6.438, 7.498, 18.154], [6.159, 3.902, 18.098], [5.143, 9.243, 23.761], [9.106, 3.991, 23.391], [5.149, 2.243, 23.767], [5.151, 5.747, 23.767], [7.954, 9.243, 23.826], [2.383, 3.996, 22.004], [3.718, 5.731, 19.945], [10.096, 3.943, 19.67], [10.355, 3.992, 21.805], [2.294, 9.293, 18.421], [4.87, 1.858, 11.274], [3.402, 4.016, 18.04], [10.019, 6.831, 16.535], [1.125, 5.814, 13.688], [0.304, 4.337, 12.883], [7.61, 10.461, 12.83], [7.371, 5.415, 13.9], [3.68, 8.068, 14.724], [5.11, 4.056, 13.256], [1.877, 9.4, 16.451], [4.6, 6.638, 12.477], [4.315, 3.022, 15.524], [10.002, 3.256, 15.524], [3.429, 0.462, 18.152]]}, "structure_after_r2SCAN": {"cell_angstrom": [10.5, 10.5, 29.0], "elements": "Si Si O O O O Si Si O Si Si Si O O Si O O O O O Si Si Si O Si Si O O Si Si O Si O O O O O Si Si O O O O O O O O O O O Si O Si O O O Si O O O Si O O O O O O O O Si Si O O O O O Hf Hf Hf O O O Hf O O O O O Hf O Hf O Hf O O O O Hf O O Hf O Hf Hf Hf O O Hf Hf O Hf O O O O O Hf O O O O O Hf Hf Hf O Hf O Hf O O O O O O Hf O O O O O Hf O Hf Rb O Ga Ga O Rb Rb Rb O O O Rb Rb O", "tags": "11101110100010000010101010011111000100001110011001001010010111100110010111211111121212222121212112221222111211222212111221212112221111222222112111111111111111", "positions_angstrom": [[0.197, 8.553, 13.255], [8.235, 1.012, 9.184], [1.921, 5.747, 9.546], [2.651, 1.291, 7.17], [0.857, 7.143, 12.937], [9.114, 7.692, 16.74], [4.981, 7.574, 11.179], [8.625, 1.405, 6.06], [9.848, -0.402, 15.792], [2.862, 2.906, 7.1], [1.826, 6.92, 8.453], [10.411, 3.842, 6.011], [9.276, 8.3, 14.094], [6.499, 3.457, 7.334], [7.624, 4.631, 7.378], [4.256, 3.054, 6.179], [7.015, 5.874, 6.554], [8.949, 10.359, 5.638], [5.882, 8.785, 11.596], [7.37, 8.236, 5.512], [0.269, 0.155, 11.023], [3.783, 0.12, 7.208], [2.604, 4.33, 9.902], [3.461, 9.398, 6.176], [8.831, 8.825, 15.602], [7.291, 8.768, 8.718], [8.755, 1.414, 7.704], [9.598, 3.514, 10.65], [0.356, 3.091, 11.558], [7.183, 6.029, 10.011], [0.338, 1.492, 11.941], [4.126, 4.989, 12.566], [2.096, 7.242, 5.307], [6.136, 8.044, 7.828], [7.091, 1.838, 5.574], [2.886, 5.121, 13.612], [9.135, 4.276, 6.924], [0.604, 6.722, 5.794], [6.324, 7.329, 6.365], [3.176, 3.6, 8.559], [1.178, 9.582, 14.077], [10.29, 9.38, 11.905], [7.515, 2.215, 10.035], [7.843, 4.937, 8.942], [9.776, 2.42, 5.429], [7.784, 7.575, 9.808], [1.515, 8.388, 9.037], [1.421, 3.504, 6.594], [3.222, 7.095, 7.63], [7.485, 4.97, 11.252], [3.409, 7.758, 6.152], [8.639, 8.682, 7.759], [8.07, 3.37, 11.2], [4.869, 7.239, 5.643], [3.538, 8.209, 10.621], [10.0, 7.893, 5.53], [8.78, 8.806, 6.111], [1.809, -0.09, 10.483], [7.026, 10.352, 8.966], [5.601, 6.445, 10.099], [1.005, -0.587, 15.705], [7.928, 2.724, 12.622], [1.606, 3.246, 10.541], [5.224, 0.85, 6.983], [3.758, 9.966, 8.668], [1.701, 0.803, 16.158], [3.737, 4.534, 11.014], [0.204, 5.249, 5.174], [0.657, 6.54, 7.412], [2.704, 9.254, 9.727], [5.748, 2.313, 6.462], [9.539, 0.384, 9.959], [0.684, -0.514, 18.248], [5.969, 1.244, 20.079], [7.715, 1.208, 23.71], [0.702, 3.011, 18.052], [7.247, 4.538, 18.172], [4.584, 2.977, 19.539], [4.71, 6.485, 19.502], [0.544, 5.299, 15.354], [7.259, 9.024, 15.855], [2.465, 4.713, 23.704], [9.901, 6.465, 19.692], [10.156, 1.211, 23.653], [0.739, 8.126, 20.011], [7.717, 4.707, 23.705], [2.458, 8.212, 23.707], [10.11, 6.464, 21.696], [8.861, 6.46, 23.283], [8.732, 4.829, 19.517], [6.274, 8.208, 22.182], [3.47, 1.248, 19.726], [8.862, -0.543, 23.285], [0.772, 4.696, 20.07], [7.387, 2.954, 21.893], [8.328, 5.083, 16.608], [0.513, 6.225, 18.005], [3.608, -0.541, 23.283], [4.86, -0.542, 21.698], [7.39, -0.544, 21.897], [1.974, 1.2, 18.27], [4.861, 6.457, 21.696], [3.608, 6.461, 23.28], [3.611, 2.96, 23.284], [9.79, -0.568, 19.599], [6.022, 8.247, 19.926], [3.152, 6.43, 17.979], [1.025, 4.713, 22.177], [7.183, 8.415, 18.006], [6.011, 4.694, 19.969], [6.275, 4.707, 22.182], [7.388, 6.459, 21.895], [4.86, 2.958, 21.7], [10.112, -0.541, 21.697], [3.509, 8.159, 19.795], [10.157, 4.712, 23.65], [2.047, 4.686, 18.446], [8.414, -0.404, 18.109], [0.738, 1.274, 20.001], [2.138, 6.463, 21.888], [2.14, -0.538, 21.891], [8.679, 8.014, 19.436], [6.274, 1.205, 22.183], [7.258, 1.202, 18.55], [1.022, 8.212, 22.178], [8.705, 1.204, 19.989], [4.567, -0.56, 19.57], [10.152, 8.212, 23.652], [1.025, 1.211, 22.18], [2.463, 1.212, 23.708], [8.452, 2.764, 18.042], [5.916, -0.444, 18.055], [6.22, 6.481, 17.998], [5.945, 2.906, 17.986], [4.899, 8.208, 23.65], [8.862, 2.956, 23.28], [4.905, 1.208, 23.656], [4.907, 4.712, 23.656], [7.71, 8.208, 23.715], [2.139, 2.961, 21.893], [3.493, 4.731, 19.84], [9.871, 2.924, 19.55], [10.111, 2.957, 21.694], [2.023, 8.262, 18.313], [4.824, 1.788, 10.984], [3.187, 3.038, 17.936], [9.888, 6.032, 16.473], [1.113, 5.474, 13.645], [0.416, 3.953, 12.895], [7.595, 10.396, 12.746], [7.319, 5.32, 13.929], [3.775, 7.799, 14.778], [5.129, 3.922, 13.14], [1.585, 8.523, 16.327], [4.642, 6.564, 12.444], [3.721, 2.749, 15.165], [9.807, 2.603, 15.252], [3.179, -0.575, 18.062]]}, "run_times": ["melt and quench of 2 cells with the learned potential PET-MAD, 64 runs (158 atoms): 2,617 to 5,335 s each on 4 vCPUs (AMD EPYC, Intel Xeon).", "r²SCAN relaxation, 125 runs (158 atoms): 124 to 1,173 s each on 16 vCPUs (AMD EPYC, Intel Xeon).", "HSE06 single point, 4 runs (158 atoms): 615 to 832 s each on 16 vCPUs (Intel Xeon)."]}